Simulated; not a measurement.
{"formula": "Fr2FeCl6", "space_group": "Fm-3m", "property": "band gap", "method": {"name": "HSE06, without phonons or spin–orbit coupling", "program": "The DFT code, with its own PAW data", "known_error": "In our tests on 44 magnetic insulators of 3d metals, HSE06 missed the measured gap, mostly an edge of absorption, by 0.7 eV on average, and was usually too wide."}, "notes": ["HSE06 can hold up moments and open a false gap in a compound that is really a metal, as many with one d electron or a mixed valence are.", "HSE06 with spin–orbit coupling isn't set up here for magnets.", "Spin–orbit coupling, which is left out, may change this gap.", "The remaining notes are on the crystal's structure and ground state.", "Nearly all the compounds of Fr from which the hull is built are copies of like elements' compounds, so a missing competing phase is likelier than usual.", "r²SCAN+U+rVV10 can choose the wrong magnetic order, or give one to a crystal that really has none."], "caution": "The crystal's structure or ground state is in some doubt; see the notes after the results.", "structure": {"cell": {"a": 10.235}, "sites": [["Fr", "8c", 0.25, 0.25, 0.25], ["Fe", "4a", 0, 0, 0], ["Cl", "24e", 0.2294, 0, 0]], "relaxed_in": "r²SCAN+U+rVV10 (U = 2.5 eV on Fe)", "starting_structure": "a guess, made by putting other elements into another crystal's structure, with its cell estimated from like compounds, by learned potentials and a fit to DFT's volumes"}, "values": {"band_gap_eV": 0.26, "gap_type": null, "least_direct_gap_eV": null, "band_gap_with_spin_orbit_eV": null, "sizes_of_the_largest_moments_within_atomic_spheres_μB": {"Fe": 3.86}}, "ground_state": {"method": "r²SCAN+U+rVV10", "program": "dft", "energy_above_hull_meV_per_atom": 73, "band_gap_eV": 0.0, "band_gap_with_spin_orbit_eV": 0.0, "magnetic_order": "ferromagnetic"}, "notes_on_the_results": {"notes": ["By itself the majority spin has a gap of 0.26 eV, and the minority spin one of 2.92.", "The band edges were sought over the whole zone, but the least direct gap wasn't.", "HSE06's state is the lowest that the DFT code found in a search among other orbitals, spin states and valences, in the ground state's cell and magnetic order.", "It lies 5.0 meV per atom below the state that HSE06 reaches without a search, which has no gap.", "Its orbitals appear to be complex ones, which carry currents even without spin–orbit coupling, since the DFT code gave up the symmetry between k and −k for them.", "Exact exchange can favour those in a structure that is held symmetric, whereas a distortion might favour real orbitals, with another gap.", "The search can miss a lower state, and doesn't try orders of the charges or orbitals that need a larger cell.", "The gap is from a k-mesh of 64 points, and changes by under 1% on one of 216.", "The remaining notes are on the crystal's structure and ground state.", "The Fe ions lie on a symmetry axis and, by a rough count from the net moment, may have their d level partly filled. Uniform strains that split it led to no clearly lower state, but no run started from a Jahn–Teller distortion that alternates from ion to ion. So r²SCAN+U+rVV10 could have missed a gap that needs such a distortion, or an order of the orbitals or charges.", "The crystal comes out as a metal with its U, which suits insulators: a U favours moments, and an order of charges or orbitals that would open a gap can be missed."]}, "run_times": {"this_property": ["HSE06 single point (9 atoms, 4×4×4 k-mesh, spin-polarised): 29 s on 16 vCPUs (Intel Xeon).", "HSE06 search for a lower state of the electrons (9 atoms, 4×4×4 k-mesh, spin-polarised): 9.5 min on 16 vCPUs (Intel Xeon).", "HSE06 single point with a search for the band edges (9 atoms, 4×4×4 k-mesh, spin-polarised): 3.3 min on 16 vCPUs (Intel Xeon).", "HSE06 single point with a search for the band edges, on a denser k-mesh (9 atoms, 6×6×6 k-mesh, spin-polarised): 4.9 min on 16 vCPUs (Intel Xeon).", "Together these used 4.9 vCPU-hours."]}}